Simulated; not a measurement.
{"formula": "Ga4SbAs3", "space_group": "P-43m", "property": "point defect", "of": {"defect": "As vacancy"}, "method": {"name": "HSE06 supercell at one k-point, with the atoms relaxed from where r²SCAN+rVV10 left them after a search in PBEsol, and corrected for its size, with r²SCAN+rVV10's changes of energy in a larger supercell of 96 atoms", "program": "VASP 6.6.1, with our DFT code for the band gap and the permittivities, our DFT code for the step to the valence-band top and the gap's change on relaxing, and pydefect 0.10.1 for the correction", "known_error": "Seven anion vacancies' levels were 0.5 eV from measured ones on average; those tests had no larger supercell and no relaxation in the hybrid. Any check of this hybrid's levels against measurement, here or in the notes, used r²SCAN's step from the supercell's highest filled level to the valence-band top. None was repeated with the hybrid's own step, which is used here. That step is calculated in our DFT code, and is taken to be the same in VASP."}, "notes": ["Charges from +3 to −3 were calculated, in a supercell of 48 atoms whose images lie 10.0 Å apart. There, at one mean-value k-point, away from Γ, VASP relaxed 19 defect structures with PBEsol, and then, with r²SCAN+rVV10, the best at each charge that the defect held. A relaxation stops, often at its first step in the second functional, once it is predicted to gain under 4 meV more in the first or 8 meV in the second, and that gain is counted. One that runs out of steps may have up to 50 meV left. The size correction (after Kumagai and Oba) uses a static permittivity of 13.4, from our DFT code's perturbation theory with r²SCAN. That functional gives this crystal a direct gap of only 0.49 eV, so the permittivity is a rough one, from a coarse k-mesh that avoids the points of high symmetry.", "The remaining notes are on the crystal's structure and ground state.", "With spin–orbit coupling a gap in r²SCAN+rVV10 is usually too narrow, so it needn't be nearer the real one than the gap without."], "caution": "The crystal's structure or ground state is in some doubt; see the notes after the results.", "values": {"host_band_gap_eV": 0.86, "stable_charges": [1, -1], "transition_levels": [{"charges": "+1/-1", "above_valence_band_eV": 0.33, "below_conduction_band_eV": 0.53}]}, "structure": {"cell": {"a": 5.764}, "sites": [["Ga", "4e", 0.2584, 0.2584, 0.2584], ["Sb", "1a", 0, 0, 0], ["As", "3c", 0, 0.5, 0.5]], "relaxed_in": "r²SCAN+rVV10", "starting_structure": "an ordered model of a disordered alloy, made by putting other elements into a structure from the Materials Project or the Crystallography Open Database and relaxing it with the learned potential PET-OMat"}, "ground_state": {"method": "r²SCAN+rVV10", "program": "our DFT code", "energy_above_hull_meV_per_atom": 29, "magnetic_order": "none"}, "notes_on_the_results": {"notes": ["VASP then relaxed the perfect cell and seven of the defect's structures in HSE06, on the same lattice but without dispersion forces. The perfect cell's atoms moved by up to 0.01 Å, which gained 0.00 eV, and the defect's structures were given the same moves beforehand. The valence-band top is the perfect cell's highest level, moved by HSE06's own step from its k-point to the true top. The gap of 0.86 eV is HSE06's by our DFT code on r²SCAN's structure, plus the 0.03 eV by which relaxing widened it in the crystal's own cell. These values leave out spin–orbit coupling, which narrows the ground state's gap by 0.14 eV. The step from the perfect cell's highest filled level to the valence-band top is 0.74 eV, by two HSE06 runs in our DFT code: the relaxed perfect supercell at its one k-point, and the crystal's own cell on a k-mesh, with its atoms given that part of the supercell's moves which keeps the crystal's symmetry. Having only one k-point shifts that level, usually downwards through the exact exchange, and counting the step from it cancels that error.", "With r²SCAN+rVV10, VASP also relaxed the states that are stable or nearly so in a larger supercell, of 96 atoms whose images lie 14.1 Å apart, and corrected them likewise. That changed their energies by −0.07 eV at +1, −0.29 eV at 0 and −0.02 eV at −1. HSE06 wasn't run in that cell, and its energies at those charges are given the same changes.", "As the Fermi level rises through the gap, the defect's charge goes from +1 to −1. (+1/−1) lies 0.33 eV above the valence-band top and 0.53 eV below the conduction-band bottom. It takes more than one electron at once (negative U), and there the charge 0 lies 0.14 eV higher.", "Counting from the valence-band top, the study from r²SCAN+rVV10's energies, in HSE06's gap of 0.83 eV on r²SCAN's structure, has (+1/−1) at 0.18 eV.", "At a charge of +1, its 4 nearest Ga (at first 2.47 Å away) move by up to 0.6 Å outwards and 0.4 Å inwards. At a charge of −1, its 4 nearest Ga (at first 2.47 Å away) move about 0.35 Å inwards.", "At a charge of +3 it can rearrange, but the best such structure that was found misses being stable by 0.46 eV where it comes nearest: its 4 nearest Ga (at first 2.47 Å away) move about 0.6 Å outwards.", "The defect's own relaxation in HSE06 gained 0.01 eV at +3, 0.01 eV at +2, 0.01 eV at +1, 0.03 eV at 0, 0.00 eV at −1, 0.00 eV at −2 and 0.01 eV at −3.", "No figures are given for its capture of a hole at a charge of 0, since the larger supercell changed the energies of the two charges very unequally, but the atoms' relaxation between them was calculated only in the smaller one.", "The remaining notes are on the crystal's structure and ground state.", "In r²SCAN+rVV10, a gap as narrow as this crystal's is often half the real one, or less."]}, "run_times": {"this_property": ["Our DFT code, r²SCAN single point, 2 runs (8 atoms): 6 s (54 k-points) and 8 s (256 k-points) on 4 vCPUs (AMD EPYC).", "Our DFT code, r²SCAN single point with band energies, 3 runs (8 atoms): from 4 s (5×5×5 k-mesh, bands at 4 k-points) to 14 s (128 k-points, bands at 48 k-points) on 4 vCPUs (AMD EPYC), summing to 25 s.", "Our DFT code, HSE06 single point with band energies (8 atoms, 5×5×5 k-mesh, bands at 1 k-point): 26 s on 16 vCPUs (AMD EPYC).", "Our DFT code, r²SCAN DFPT permittivity and Born charges with their ground state (8 atoms, 54 k-points): 3.7 min on 4 vCPUs (Intel Xeon Platinum 8259CL).", "Our DFT code, r²SCAN DFPT Γ-point phonons with their ground state (8 atoms, 54 k-points): 6.3 min on 4 vCPUs (AMD EPYC 9R45).", "pydefect, finite-size charge corrections, 32 runs: 2 to 3 s each on 4 vCPUs, summing to 66 s.", "Our DFT code, HSE06 single point of the perfect supercell for the step to the valence-band top (48 atoms, 1 k-point): 29 s on 16 vCPUs (Intel Xeon).", "Our DFT code, HSE06 single point with band edges, on the relaxed atoms, for the step to the valence-band top (8 atoms, 125 k-points): 22 s on 16 vCPUs (Intel Xeon).", "Our DFT code, HSE06 single point with band edges for the step to the valence-band top (8 atoms, 125 k-points): 10 s on 16 vCPUs (Intel Xeon).", "Its runs, timed or not, include those on the perfect crystal, and the semilocal search for the defect's structures."]}}